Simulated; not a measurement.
{"formula": "Li2TiGeO5", "space_group": "P4/nmm", "property": "relaxed structure and ground state", "method": {"name": "B3LYP", "program": "dft", "in_general": "The crystal is relaxed with density functional theory in a plane-wave PAW code, using B3LYP, a hybrid functional that was fitted to molecules, with a fifth of exact exchange, with spin. DFT starts from a learned potential's guess (PET-MAD or PET-OMat) where that lies near the starting structure, and from the starting structure too where the guess goes far. A few collinear magnetic orders are tried wherever a moment survives, and the relaxation keeps the starting symmetry unless such an order lowers it. All this is at 0 K, for perfectly ordered crystals, without zero-point energy, spin–orbit coupling, a Hubbard U or long-range dispersion forces. Here r²SCAN relaxes each crystal first and searches its magnetic orders. B3LYP then relaxes it again on a coarser k-mesh, and its energy is corrected to the usual mesh by the change that r²SCAN shows between the two. In HSE06, where we tested it, that leaves an error of about 2 meV per atom in an insulator, and up to 20 in a metal. Where both functionals give a crystal no moments and a gap of over 0.15 eV, and r²SCAN shows that the coarser mesh displaces its structure, that is corrected in the same way."}, "values": {"volume_Å3_per_atom": 11.0, "density_g_per_cm3": 3.59, "band_gap_eV": 5.75, "least_direct_gap_eV": 6.0, "magnetic_order": "none"}, "structure": {"origin_choice": 2, "cell": {"a": 6.638, "c": 4.495}, "sites": [["Li", "4d", 0, 0, 0], ["Ti", "2c", 0.25, 0.25, 0.3921], ["Ge", "2b", 0.75, 0.25, 0.5], ["O", "2c", 0.25, 0.25, 0.7684], ["O", "8i", 0.25, 0.5365, 0.2686]], "relaxed_in": "B3LYP", "starting_structure": "a calculated one from the Materials Project", "before_relaxation": {"space_group": "P4/nmm", "origin_choice": 2, "cell": {"a": 6.659, "c": 4.553}, "sites": [["Li", "4d", 0, 0, 0], ["Ti", "2c", 0.25, 0.25, 0.3956], ["Ge", "2b", 0.75, 0.25, 0.5], ["O", "2c", 0.25, 0.25, 0.7726], ["O", "8i", 0.25, 0.5364, 0.2685]]}}, "notes_on_the_results": {"notes": ["Relaxed Li₂TiGeO₅: space group P4/nmm, 18 atoms in the primitive cell, 11.00 Å³ per atom, 3.59 g/cm³", "Neighbours: Li has 6 O (4 at 2.07 and 2 at 2.57 Å) [LiO₆ octahedron, uneven bonds, angles 78 to 102°]. Ti has 5 O (1 at 1.69 and 4 at 1.98 Å) [TiO₅ square pyramid]. Ge has 4 O at 1.76 Å [GeO₄ tetrahedron]. O1 has 1 Ti at 1.69 Å and 4 Li at 2.57 Å. O2 has 1 Ge at 1.76 Å, 1 Ti at 1.98 Å and 2 Li at 2.07 Å. The shortest Li–Ti distance is 2.94 Å, Li–Ge 3.25 Å, Li–Li 3.32 Å and Ti–Ge 3.35 Å.", "Formation energy: −2.564 eV per atom, from bcc Li (space group Im-3m), hcp Ti (space group P6_3/mmc), Ge (space group Fd-3m) and O₂ molecules.", "Magnetism: no moments.", "r²SCAN had relaxed the crystal to 10.73 Å³ per atom.", "Band gap (B3LYP): 5.75 eV, indirect, from Γ to M. The least direct gap is 6.00 eV, at Γ. On this structure r²SCAN's gap is 4.09 eV, and its least direct gap is 4.31 eV."]}, "run_times": {"this_calculation": ["r²SCAN single point, 4 runs (18 atoms): from 4 s (16 k-points) to 20 s (180 k-points) on 4 vCPUs, summing to 51 s.", "r²SCAN relaxation (18 atoms, 48 k-points, 5 steps): 12 s on 4 vCPUs (Intel Xeon).", "B3LYP relaxation (18 atoms, 16 k-points, 7 steps): 84 s on 16 vCPUs (Intel Xeon).", "r²SCAN single point with band energies, 2 runs (18 atoms, 48 k-points): 7 s (bands at 11 k-points) and 10 s (bands at 54 k-points) on 4 vCPUs (Intel Xeon).", "B3LYP single point with band energies (18 atoms, 45 k-points, bands at 4 k-points): 12 s on 16 vCPUs (AMD EPYC).", "Together these used 31 vCPU-minutes."]}}